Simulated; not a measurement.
{"formula": "Mn2SiO4", "space_group": "Pnma", "property": "relaxed structure and ground state", "method": {"name": "r²SCAN+D3", "program": "dft", "in_general": "The crystal is relaxed with density functional theory in a plane-wave PAW code, using r²SCAN+D3, with spin. That is r²SCAN, a meta-GGA functional, with the D3(BJ) correction for dispersion forces. DFT starts from a learned potential's guess (PET-MAD or PET-OMat) where that lies near the starting structure, and from the starting structure too where the guess goes far. A few collinear magnetic orders are tried wherever a moment survives, and the relaxation keeps the starting symmetry unless such an order lowers it. All this is at 0 K, for perfectly ordered crystals, without zero-point energy, spin–orbit coupling or a Hubbard U. D3 adds an attraction between pairs of atoms, whose strength goes by their elements and their numbers of neighbours. It is used with Becke–Johnson damping and without its three-body term. D4 has one, but its pair terms differ too, since they depend on charges and have other fitted numbers. In the binding between layers, chains or molecules, that difference outweighed the triples in about half of 38 crystals that we compared. For some elements the pairs' strength can change abruptly with the number of neighbours, which put steps of up to 75 meV per atom in the energies of their measured crystals as we scaled the cells. Such steps turned up with Cr, Mn, Fe, Co, Ni, Ge, Mo, Tc, Ru, Pd, In, Sn, W, Re, Tl and Pb, though seldom with some of them."}, "notes": ["The dispersion term of r²SCAN+D3 can change abruptly with an atom's number of neighbours. As we scaled measured crystals' cells, this put steps of up to 75 meV per atom in the energies of some with Mn. We didn't check this crystal or its elements' references for such a step. One could make its cell and energy wrong."], "caution": "Some of these results are doubtful; see the notes after them.", "values": {"volume_Å3_per_atom": 11.39, "density_g_per_cm3": 4.21, "formation_energy_eV_per_atom": -2.467, "band_gap_eV": 2.23, "least_direct_gap_eV": 2.29, "magnetic_order": "antiferromagnetic", "net_spin_moment_μB_per_formula_unit": 0.0, "largest_atomic_spin_moment_μB": 4.21}, "structure": {"cell": {"a": 10.467, "b": 6.238, "c": 4.884}, "sites": [["Mn", "4a", 0, 0, 0], ["Mn", "4c", 0.2183, 0.25, 0.4841], ["Si", "4c", 0.4025, 0.25, 0.927], ["O", "4c", 0.0475, 0.25, 0.7108], ["O", "4c", 0.406, 0.25, 0.2583], ["O", "8d", 0.1653, 0.5404, 0.2862]], "relaxed_in": "r²SCAN+D3", "starting_structure": "a measured one from the Crystallography Open Database", "before_relaxation": {"space_group": "Pnma", "cell": {"a": 10.6, "b": 6.258, "c": 4.903}, "sites": [["Mn", "4a", 0, 0, 0], ["Mn", "4c", 0.2197, 0.25, 0.488], ["Si", "4c", 0.4034, 0.25, 0.9275], ["O", "4c", 0.044, 0.25, 0.711], ["O", "4c", 0.4069, 0.25, 0.2577], ["O", "8d", 0.1636, 0.5417, 0.2874]]}}, "measured": ["Measured at an unlisted temperature: a = 10.600 Å, b = 6.258 Å and c = 4.903 Å (Yamazaki and Toraya, Journal of Applied Crystallography, 1999; COD 9015849). The relaxed volume is 1.9% smaller. In the measured cell, the relaxed fractional coordinates put every atom within 0.04 Å of its measured place."], "notes_on_the_results": {"notes": ["Relaxed Mn₂SiO₄: space group Pnma, 28 atoms in the primitive cell, 11.39 Å³ per atom, 4.21 g/cm³", "Neighbours: Mn1 has 6 O (2 at 2.16, 2 at 2.19 and 2 at 2.24 Å) [MnO₆ octahedron, angles 72 to 108°]. Mn2 has 6 O at 2.10 to 2.32 Å [MnO₆ octahedron, uneven bonds, angles 69 to 117°]. Si has 4 O (1 at 1.62, 2 at 1.64 and 1 at 1.66 Å) [SiO₄ tetrahedron, angles 103 to 115°]. O1 has 1 Si at 1.66 Å and 3 Mn (1 at 2.10 and 2 at 2.16 Å). O2 has 1 Si at 1.62 Å and 3 Mn (2 at 2.19 and 1 at 2.25 Å). O3 has 1 Si at 1.64 Å and 3 Mn (1 at 2.13, 1 at 2.24 and 1 at 2.32 Å). The shortest Mn–Si distance is 2.80 Å, Mn–Mn 3.12 Å and Si–Si 3.80 Å.", "Formation energy: −2.467 eV per atom, from antiferromagnetic δ-Mn (space group Im-3m, not its usual form), Si (space group Fd-3m) and O₂ molecules.", "D3's coefficients for Mn aren't steady in this crystal. As its lengths go from 85% to 102%, their change moves D3's energy by 53 meV per atom, by the program s-dftd3. In our tests of HSE06+D3, crystals in which it moved by over 8 meV per atom typically came out 2% larger in volume than in r²SCAN+rVV10, and others 3% smaller. So this cell and its energy may be false.", "Magnetism: antiferromagnetic, with no net moment. Spins are parallel out to 3.34 Å, and opposed in all of the Mn1–Mn2 pairs at 3.64 Å and in all at 3.74 Å. The spins form alternating (001) layers, 2.4 Å apart. The moments within atomic spheres, whose radii are about 0.4 of each atom's shortest bond and so grow with it, are Mn1 ±4.21, Mn2 ±4.16, O1 ±0.04, O2 ±0.08 μB.", "This is the lowest state found from 37 collinear starts. On the structure relaxed from parallel spins, rougher runs with fewer k-points give the states these energies in meV per Mn, by the share of pairs that are opposed: this order (none of Mn1–Mn1 at 3.12 Å and all of Mn1–Mn2 at 3.66 Å), −39; half of Mn1–Mn1 at 3.12 Å and 3/4 of Mn1–Mn2 at 3.66 Å, −37; all of Mn1–Mn1 at 3.12 Å, half of Mn1–Mn2 at 3.66 Å and all of Mn1–Mn1 at 5.80 Å, −36; parallel, 0. With each relaxed and with the full k-points, this state lies 41 meV per Mn below parallel spins. The list leaves out further states, from −36 up.", "Band gap (r²SCAN+D3): 2.23 eV, indirect, from a point near k = (0, 0.17, 0.49) to Γ. The least direct gap is 2.29 eV, at Γ. Here k is in the reciprocal axes of the conventional cell."], "on_the_method": {"caveats": ["D3's coefficients for Mn aren't steady in this crystal. As its lengths go from 85% to 102%, their change moves D3's energy by 53 meV per atom, by the program s-dftd3. In our tests of HSE06+D3, crystals in which it moved by over 8 meV per atom typically came out 2% larger in volume than in r²SCAN+rVV10, and others 3% smaller. So this cell and its energy may be false.", "D3's coefficients change steeply with this crystal's size, which may have given it a false cell, energy, modulus or magnetic order."]}}, "run_times": {"this_calculation": ["The learned potential PET-OMat, first guess at the structure, which DFT may not use (28 atoms): 11 s on 4 vCPUs (Intel Xeon).", "r²SCAN+D3 single point, 23 runs (spin-polarised): from 16 s (28 atoms, 16 k-points, light settings) to 71 s (28 atoms, 36 k-points) on 4 vCPUs, summing to 13 min.", "r²SCAN+D3 single point, 18 runs (spin-polarised): from 6 s (28 atoms, 16 k-points, light settings) to 38 s (28 atoms, 120 k-points) on 16 vCPUs, summing to 3.8 min.", "r²SCAN+D3 relaxation, 3 runs (28 atoms, 36 k-points, spin-polarised): from 58 s (9 steps) to 3.1 min (13 steps) on 16 vCPUs, summing to 6.7 min.", "r²SCAN+D3 single point with band energies, 3 runs (28 atoms, 120 k-points, spin-polarised): from 25 s (bands at 15 k-points) to 64 s (bands at 25 k-points) on 16 vCPUs, summing to 2.1 min.", "s-dftd3, D3 dispersion energies at several volumes (28 atoms): 1 s on 4 vCPUs (AMD EPYC).", "Together these used 4.2 vCPU-hours."]}}